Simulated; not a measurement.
{"formula": "TlFe2PdCl8", "space_group": "C2/m", "property": "refractive index and optical absorption", "method": {"name": "r²SCAN+U+rVV10 by independent particles, moved to HSE06's gap, without excitons, local fields, phonons or spin–orbit coupling", "program": "dft", "known_error": "We have no test on magnets, and in our tests on 54 other crystals with direct gaps over 1.2 eV, it missed the refractive index measured below the gap by 3% on average."}, "notes": ["Spin–orbit coupling, which is left out, may change the gap and this spectrum.", "The onsets share the error of HSE06's gap. In our tests on 44 magnetic insulators of 3d metals, HSE06 missed the measured gap, mostly an edge of absorption, by 0.7 eV on average, and was usually too wide.", "The remaining notes are on the crystal's structure and ground state.", "r²SCAN+U+rVV10 can choose the wrong magnetic order, or give one to a crystal that really has none."], "caution": "The crystal's structure or ground state is in some doubt; see the notes after the results.", "values": {"refractive_index_at_long_wavelengths": 2.16, "electronic_permittivity": 4.68, "refractive_index_at_589_nm": 1.58, "refractive_index_at_589_nm_by_polarisation": {"along b": 0.26, "at 28° from c": 2.12, "at 50° from a": 2.34}, "birefringence_at_long_wavelengths": 0.335, "birefringence_at_589_nm": 2.085, "abbe_number": null, "onset_of_direct_absorption_at_1_per_μm_eV": 1.58, "onset_above_band_gap_eV": 0.02, "onset_of_direct_absorption_at_10_per_μm_eV": 1.83, "direct_absorption_at_589_nm_per_μm": 15, "efficiency_of_an_ideal_solar_cell_0.5_μm_thick_by_direct_absorption_percent": 30.0}, "structure": {"cell": {"a": 12.613, "b": 6.67, "c": 8.045, "beta": 111.33}, "sites": [["Tl", "2a", 0, 0, 0], ["Fe", "4i", 0.1933, 0, 0.6635], ["Pd", "2d", 0, 0.5, 0.5], ["Cl", "4i", 0.1867, 0, 0.3874], ["Cl", "4i", 0.3693, 0, 0.8512], ["Cl", "8j", 0.0969, 0.2548, 0.7253]], "relaxed_in": "r²SCAN+U+rVV10 (U = 2.5 eV on Fe)", "starting_structure": "a calculated one from the Alexandria database"}, "ground_state": {"method": "r²SCAN+U+rVV10", "program": "dft", "energy_above_hull_meV_per_atom": 104, "magnetic_order": "antiferromagnetic"}, "notes_on_the_results": {"notes": ["Every transition is moved up by 0.72 eV, which makes the least direct gap 1.58 eV, as in HSE06. The band gap in HSE06 is 1.56 eV, and without phonons nothing is absorbed between the two.", "The transition across r²SCAN+U+rVV10's least direct gap is weak: its Kane energy 2|p|²/m is 0.16 eV, as a mean over polarisations. No transition at that point up to 3.0 eV higher has a mean Kane energy of 1 eV.", "Some polarisation reaches 1 per μm at 1.58 eV, and at 2.19 eV all of them do, a spread of 0.61 eV. The first polarisation lies nearly perpendicular to the bc plane and the last along c, 80° apart.", "Up to 9 eV, the mean ε₂, smoothed by 0.1 eV, has peaks of 5.6 at 1.9 eV, 1.6 at 3.0 eV, 3.2 at 4.2 eV and 3.8 at 7.7 eV.", "Light of 589 nm lies above the direct gap, so the index there is the real part of a complex one, which we haven't tested and which can change fast with the wavelength. The mean index doesn't rise from 656 nm to 486, where it is 3.00 and 2.09, so it has no Abbe number.", "The mean indices, the absorption, its onsets and the efficiency are from n and k averaged over the three principal polarisations, whose permittivities are the eigenvalues of the complex tensor. The electronic permittivity is the mean of those eigenvalues in the static limit, and so needn't be the mean index squared. At 589 nm the three polarisations have indices of 0.26, 2.16 and 2.33, and coefficients 4πk/λ of 32, 0.67 and 14 per μm. The principal polarisations aren't all linear here, so their indices differ from those of linear ones, which give the birefringence. The onsets that are given for single polarisations are for linear ones, which needn't be these. Where the polarisations differ much, a real film or powder can be far from their mean, depending on its grains' size and orientation. For the first polarisation, ε₁ is negative, and a flat face would reflect 73% of the light, so the coefficient says how fast light dies away inside the crystal, and not how much of a beam is absorbed. Strong transitions at lower photon energies push at least one polarisation's ε₁ near or below zero there. Local fields and those transitions' lifetimes would move and weaken that resonance, so the values at this wavelength are only rough.", "Sunlight (AM1.5G) offers 26.9 mA/cm² above the band gap of 1.56 eV, of which a film 500 nm thick on a mirror, with no reflection at its front, absorbs 25.9. With only the radiative loss of a perfect absorber with that gap, a film's efficiency would be 30.0%.", "In a magnet one shift for all transitions is crude, and those within an ion's own shell, which colour many such crystals, are missing. Local fields would lower the index and the absorption most for light polarised perpendicular to its layers. In our tests on four layered semiconductors, that index less the one within the layers was 0.2 to 0.6 too high, so a large birefringence may be half the real one, and a small one many times too small or of the wrong sign. With Tl, spin–orbit coupling could lower the edge by anything from almost nothing to about 1.2 eV, and no value from this spectrum is corrected for that. If p, d or f levels of Tl form a band edge, spin–orbit coupling mixes them, which can brighten a weak or forbidden transition, though not one that parity forbids, and can shrink the spread between polarisations.", "The remaining notes are on the crystal's structure and ground state.", "The crystal has moments on Pd, which has no U, and in our tests on such compounds the gap in r²SCAN+U+rVV10 was typically a third of HSE06's."]}, "run_times": {"this_property": ["HSE06 single point with band energies (24 atoms, 15 k-points, bands at 7 k-points, spin-polarised): 2.7 min on 16 vCPUs (Intel Xeon).", "r²SCAN+U+rVV10 single point with independent-particle optics (24 atoms, 72 k-points, 36-point k-mesh for the optics, 263 bands, k·p interpolation between the k-points, spin-polarised): 2.6 min on 16 vCPUs (Intel Xeon).", "r²SCAN+U+rVV10 single point with independent-particle optics (24 atoms, 72 k-points, 1 k-point for the optics, 67 empty bands, spin-polarised): 1.7 min on 16 vCPUs (Intel Xeon).", "Together these used 1.9 vCPU-hours."]}}